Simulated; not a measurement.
{"formula": "Sr3FeO4F", "space_group": "I4/mcm", "property": "relaxed structure and formation energy", "method": {"name": "r²SCAN+U (U = 2.5 eV on Fe)", "program": "dft", "known_error": "On oxides and halides with a U in our tests, it missed measured formation enthalpies by 0.03 eV per atom and volumes by 1% on average. Its competing phases and elements may have used any of our builds. Put on one zero, their energies agreed within 0.13 meV per atom in nine of ten, but about one magnetic run in fifty ended in another state."}, "notes": ["A learned potential took the relaxation's first steps, and DFT finished it. No distortion of lower symmetry was looked for, except any that an order of spins or orbitals brings, so the crystal may be unstable against one.", "The hull is built from a list of measured and predicted phases of these elements, in the same method. Most of those were relaxed by a learned potential and then loosely by DFT, which in a few left the potential's cell as it was.", "The energies of the metals with a U, and of O₂, F₂ and Cl₂, each have a shift that is fitted to measured formation enthalpies.", "In our tests on fluorides of Cr and Co, the method favoured the metal's higher valence by about 0.2 eV per metal atom, which bears on the energy above the hull.", "A label such as Sr1 counts that element's sites, in the structure's order.", "The formation energy is relative to fcc Sr (ferromagnetic in r²SCAN, unlike the real metal; the moments lower that metal by about 8 meV per Sr atom), Fe's fitted energy, O₂'s fitted energy and F₂'s fitted energy.", "Our list of phases has no other structure of this formula, so none was compared.", "In our tests on oxides, the gap in r²SCAN with a U missed measured ones by 0.5 eV on average, and was about as often too wide as too narrow.", "r²SCAN+U can choose the wrong magnetic order, or give one to a crystal that really has none."], "structure": {"cell": {"a": 6.775, "c": 11.459}, "sites": [["Sr", "4a", 0, 0, 0.25], ["Sr", "8h", 0.165, 0.665, 0], ["Fe", "4b", 0, 0.5, 0.25], ["O", "16l", 0.1495, 0.6495, 0.3564], ["F", "4c", 0, 0, 0]], "relaxed_in": "r²SCAN+U (U = 2.5 eV on Fe)", "before_relaxation": {"source": "a guess, made by putting other elements into another crystal's structure, and relaxing or resizing it with learned potentials", "space_group": "I4/mcm", "cell": {"a": 6.786, "c": 11.428}, "sites": [["Sr", "4a", 0, 0, 0.25], ["Sr", "8h", 0.1643, 0.6643, 0], ["Fe", "4b", 0, 0.5, 0.25], ["O", "16l", 0.1488, 0.6488, 0.3563], ["F", "4c", 0, 0, 0]]}}, "values": {"formation_energy_eV_per_atom": -2.933, "energy_above_hull_meV_per_atom": 12, "band_gap_eV": 3.33, "gap_is_direct": false, "least_direct_gap_eV": 3.35, "density_g_per_cm3": 5.07, "volume_Å3_per_atom": 14.61, "magnetic_order": "antiferromagnetic", "kind_of_order_is_decided_in_this_method": true, "net_moment_μB_per_formula_unit": 0.0, "dimensions_of_bonding": 3, "is_polar": false, "nearest_neighbours_Å": {"Fe–O": 1.88, "Sr–O": 2.42, "Sr–F": 2.53}, "neighbours": {"Sr1": "8 O at 2.86 Å and 2 F at 2.86 Å", "Sr2": "6 O (2 at 2.42 and 4 at 2.69 Å) and 2 F at 2.53 Å", "Fe": "4 O at 1.88 Å [FeO₄ tetrahedron, angles 99 to 115°]", "O": "1 Fe at 1.88 Å and 5 Sr (1 at 2.42, 2 at 2.69 and 2 at 2.86 Å)", "F": "6 Sr (4 at 2.53 and 2 at 2.86 Å)"}, "shortest_distances_of_other_pairs_Å": {"Sr–Sr": 3.16, "Sr–Fe": 3.27}, "lowest_mixture_of_other_formulas": [{"formula": "Sr3Fe2O6", "space_group": "I4/mmm", "share_of_atoms": 0.611, "formation_energy_eV_per_atom": -2.55, "structure_is_from": "the Materials Project"}, {"formula": "SrO", "space_group": "Fm-3m", "share_of_atoms": 0.222, "formation_energy_eV_per_atom": -3.05, "structure_is_from": "the Materials Project"}, {"formula": "SrF2", "space_group": "Fm-3m", "share_of_atoms": 0.167, "formation_energy_eV_per_atom": -4.254, "structure_is_from": "the Materials Project"}], "energy_above_that_mixture_meV_per_atom": 12}, "notes_on_the_results": {"notes": ["Through its 8 O and 2 F, Sr1 shares faces with 8 Sr, edges with 4 Sr and 4 Fe, and corners with 10 Sr. Through its 6 O and 2 F, Sr2 shares faces with 9 Sr, edges with 2 Fe, and corners with 6 Sr and 2 Fe. Through its 4 O, Fe shares edges with 8 Sr, and corners with 4 Sr.", "The relaxed crystal is itself among the listed phases, one built by analogy with a form of Sr₃GaO₄F.", "Occupations of the d shells' natural orbitals, out of 1 for each spin, with U = 2.5 eV on Fe: Fe, majority 1.00 × 2, 0.99 × 3 and minority 0.24 × 2, 0.20, 0.15, 0.13.", "The band gap is indirect, from a point near k = (0.3, 0.3, 0) to Γ. The least direct gap lies at Γ. Here k is in the reciprocal axes of the conventional cell."]}, "run_times": {"relaxation_and_ground_state": ["The learned potential PET-OMat, first guess at the structure, which DFT may not use (18 atoms): 11 s on 4 vCPUs (AMD EPYC).", "r²SCAN+U single point, 13 runs: from 8 s (18 atoms, 3×3×3 k-mesh, spin-polarised, light settings) to 45 s (18 atoms, 144 k-points, spin-polarised) on 4 vCPUs, summing to 4.7 min.", "r²SCAN+U single point (36 atoms, 16 k-points, spin-polarised, light settings): 5 s on 16 vCPUs (AMD EPYC).", "r²SCAN+U relaxation (18 atoms, 32 k-points, spin-polarised, 5 steps): 11 s on 16 vCPUs (AMD EPYC).", "r²SCAN+U single point with band energies, 2 runs (18 atoms, 144 k-points, spin-polarised): 16 s (bands at 12 k-points) and 23 s (bands at 43 k-points) on 16 vCPUs (AMD EPYC).", "Together these used 34 vCPU-minutes."]}}